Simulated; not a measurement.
{"formula": "AgCd2GaS4", "space_group": "Pmn2_1", "property": "core-level shift in X-ray photoemission", "of": {"line": "Ag 3d", "reference": "silver, in space group 225"}, "method": {"name": "r²SCAN without spin–orbit coupling, with a core electron taken out of one atom in a supercell of 32 atoms, and the valence electrons relaxed (ΔSCF). Our own script subtracts the reference crystal's result", "program": "VASP 6.6.1, with our DFT code and pydefect 0.10.1 for a charged supercell's images", "known_error": "In our tests on 31 lines of mostly covalent crystals with a gap and no oxygen or halogen, it missed the measured shifts by 0.3 eV on average, usually too high, and by about 0.9 in diamond, AlN and ZnS, while in ionic oxides most shifts were about 1 eV too high."}, "notes": ["The hole leaves the supercell charged. The screening part includes a correction of +0.40 eV for its periodic images, with the electrons' permittivity of 5.6 to 5.8 that our DFT code gives in r²SCAN.", "Counted from the valence band's top, as the known error's measurements of such crystals are too, a shift tells as much of that top as of the atom's charge. Counted from the Fermi level, as most spectra are, the line would lie higher by up to that top's real distance from the conduction band. The top is r²SCAN's, whose error differs between kinds of state, so a small shift between two crystals with unlike tops may be the functional's.", "A positive shift is a higher binding energy than the reference's. The initial-state part is from the level's depth in the ground state, and the screening part is positive where the hole is screened less well than in the reference. Satellites, vibrations and surfaces are left out.", "The level's depth is from the crystal's own cell, and the screening part from two runs of the supercell with the same settings, with the hole and without. There the hole's atom is a species of its own, and the others may have softer PAW files.", "The reference was calculated at its measured structure.", "The remaining notes are on the crystal's structure and ground state.", "r²SCAN puts Cu's and Ag's filled d levels too high, so such a compound's gap is typically 0.6 to 1.1 eV too narrow, and can close."], "values": {"binding_energy_from_the_valence_band_top_eV": 366.94, "binding_energy_shift_eV": -1.36, "initial_state_part_eV": -2.4, "screening_part_eV": 1.04, "counted_from": "the valence band's top", "reference_counted_from": "the Fermi level"}, "structure": {"cell": {"a": 8.178, "b": 6.926, "c": 6.631}, "sites": [["Ag", "2a", 0, 0.1596, 0], ["Cd", "4b", 0.2472, 0.3239, 0.496], ["Ga", "2a", 0, 0.8228, 0.4998], ["S", "2a", 0, 0.1338, 0.6146], ["S", "2a", 0, 0.8201, 0.1557], ["S", "4b", 0.2324, 0.6749, 0.6125]], "relaxed_in": "r²SCAN", "starting_structure": "a measured one from the Crystallography Open Database"}, "ground_state": {"method": "r²SCAN", "program": "our DFT code", "energy_above_hull_meV_per_atom": 0, "magnetic_order": "none"}, "run_times": {"this_property": ["Our DFT code, r²SCAN DFPT permittivity and Born charges with their ground state (16 atoms, 54 k-points, 54-point k-mesh for the density and further k-points of its own for the field's response): 80 s on 16 vCPUs (AMD EPYC).", "pydefect, image-charge correction: 2 s on 4 vCPUs (AMD EPYC).", "Its runs, timed or not, include those on its reference."]}}